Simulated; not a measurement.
{"formula": "TmNi4Au", "space_group": "F-43m", "property": "surface energy and work function", "of": {"face": "(1 0 0)", "termination": "half a plane of Au, with 2 Ni at 0.86 Å beneath it as cut"}, "method": {"name": "r²SCAN on a slab", "program": "our DFT code", "known_error": "In our r²SCAN tests on four faces of Fe and Ni, work functions were 0.25 to 1.0 eV too low, and Fe's mean surface energy matched measurement; other magnets' are untested."}, "notes": ["The slab was started in the crystal's magnetic order, and no other was tried at the face.", "The surface stress is rough: in our test on one face of a metal, it went from 0.8 to 1.9 N/m with the mesh and the thickness.", "The moments are sizes, for each element's outermost atoms, however deep those lie. Each is within a sphere whose radius is about 0.4 of its atom's shortest bond, so a change in that bond at the face changes the value by that alone.", "The cut leaves half of one plane on each side, and a face that ends in a whole plane can have very different values.", "The cut breaks 25.5 Ni–Au (2.85 Å), 17.0 Ni–Ni (2.44 Å), 17.0 Tm–Ni (2.85 Å) and 8.5 Tm–Au (2.97 Å) bonds per nm², for the two new faces together.", "The slab is bare and stoichiometric. A learned potential (PET-OMat) chose its cut and starting positions, from which r²SCAN relaxed it. A reconstruction may have been missed, and no other thickness was tried.", "The values leave out spin–orbit coupling.", "The remaining notes are on the crystal's structure and ground state.", "Tm is calculated as trivalent, with its 4f electrons held in the core, so their moment and levels are left out. Its PAW file is pslibrary's, regenerated with an added f projector that was set by agreement with VASP.", "The ground state's values with spin–orbit coupling are our DFT code's without it, plus the changes that VASP finds in r²SCAN, since our DFT code can't add it with our PAW files that hold 4f electrons in the core."], "caution": "The crystal's structure or ground state is in some doubt; see the notes after the results.", "structure": {"cell": {"a": 6.867}, "sites": [["Tm", "4a", 0, 0, 0], ["Ni", "16e", 0.6242, 0.6242, 0.6242], ["Au", "4c", 0.25, 0.25, 0.25]], "relaxed_in": "r²SCAN", "starting_structure": "a calculated one from the Materials Project", "slab": {"atoms": 36, "thickness_A": 10.3, "surface_cell": {"a": 6.87, "b": 6.87, "gamma": 90.0}}}, "values": {"surface_energy_J_per_m2": 2.03, "work_function_eV": 4.71, "tensile_surface_stress_averaged_over_directions_N_per_m": 1.3, "outer_atoms_move_out_from_slab_middle_A": {"Au": -0.22}, "moment_within_spheres_of_topmost_atoms_μB": {"Ni": 0.53}, "their_moment_within_spheres_in_the_crystal_μB": {"Ni": 0.4}}, "ground_state": {"method": "r²SCAN", "program": "our DFT code", "energy_above_hull_meV_per_atom": 7, "magnetic_order_without_4f_moments": "ferromagnetic"}, "notes_on_the_results": {"notes": ["Another cut of this face gives 2.09 J/m², as the mean of its two sides.", "The remaining notes are on the crystal's structure and ground state.", "DFT often gives a metal weak moments, outside its 4f shells, that the real one lacks, so this one's may not be real. In the real crystal, ordered 4f spins can induce such weak moments, and set their order."]}, "run_times": {"this_property": ["The learned potential PET-OMat, first guess at the structure, which DFT may not use (6 atoms): 6 s on 4 vCPUs (Intel Xeon).", "The learned potential PET-OMat, screening and relaxations of candidate slabs, 3 runs (at most 96 atoms): from 26 s (1 face) to 2.6 min (7 faces) on 16 vCPUs, summing to 3.8 min.", "Our DFT code, r²SCAN relaxation in a fixed cell, 5 runs (spin-polarised, cell with vacuum): from 63 s (18 atoms, 64 k-points, 4 steps) to 4.2 min (30 atoms, 48 k-points, 4 steps) on 16 vCPUs (Intel Xeon), summing to 14 min.", "Our DFT code, r²SCAN single point, 7 runs (spin-polarised): from 54 s (18 atoms, 144 k-points, cell with vacuum) to 5.0 min (30 atoms, 96 k-points, cell with vacuum) on 16 vCPUs (Intel Xeon), summing to 21 min.", "Our DFT code, r²SCAN single point, 2 runs (6 atoms, spin-polarised): 86 s (2,448 k-points) and 97 s (2,736 k-points) on 4 vCPUs (AMD EPYC).", "Together these used 11 vCPU-hours.", "These runs were for 5 cuts of its faces together."]}}